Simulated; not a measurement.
{"formula": "K2MgZr2Se6", "space_group": "C2/m", "property": "effective masses", "method": {"name": "r²SCAN+rVV10 without spin–orbit coupling or phonons, as the bare bands' conductivity masses, averaged over each edge's carriers at 300 K", "program": "The DFT code and BoltzTraP2 26.3.1", "known_error": "In our tests against HSE06 with spin–orbit coupling, r²SCAN's mean masses were 8% off for the electrons of 12 semiconductors and 13% off for the holes of nine, which were mostly too light."}, "notes": ["A carrier's mass is the harmonic mean over directions.", "The distance to the next band is the least at one k-point, among the states within 0.1 eV of the edge.", "Coordinates of k are in the reciprocal axes of the conventional cell.", "The remaining notes are on the crystal's structure and ground state.", "The gap in r²SCAN+rVV10 is typically 20 to 30% too narrow, by our tests."], "structure": {"cell": {"a": 6.744, "b": 11.696, "c": 8.02, "beta": 106.05}, "sites": [["K", "4g", 0, 0.1647, 0], ["Mg", "2c", 0, 0, 0.5], ["Zr", "4h", 0, 0.333, 0.5], ["Se", "4i", 0.2765, 0, 0.3022], ["Se", "8j", 0.2348, 0.1687, 0.6973]], "relaxed_in": "r²SCAN+rVV10", "starting_structure": "a calculated one from the Alexandria database"}, "values": {"electron_mass_mₑ": 0.9, "electron_masses_by_direction_mₑ": {"along b": 0.6, "at 8° from a": 0.78, "at 8° from the normal to the ab plane": 2.5}, "electron_density_of_states_mass_mₑ": 2.0, "effective_density_of_conduction_states_at_300_K_per_cm3": 7.4e+19, "conduction_bottom_at": "zone-boundary point k = (0, 1, 0)", "distance_to_the_next_conduction_band_eV": 0.15, "hole_mass_mₑ": 0.63, "hole_masses_by_direction_mₑ": {"along b": 0.41, "along a": 0.45, "normal to the ab plane": 12}, "hole_density_of_states_mass_mₑ": 1.6, "effective_density_of_valence_states_at_300_K_per_cm3": 5.1e+19, "valence_top_at": "Γ", "distance_to_the_next_valence_band_eV": 0.0}, "ground_state": {"method": "r²SCAN+rVV10", "program": "dft", "energy_above_hull_meV_per_atom": 0, "magnetic_order": "none"}, "run_times": {"this_property": ["r²SCAN+rVV10 single point with band energies, 6 runs (11 atoms, 30 k-points): from 5 s (bands at 48 k-points) to 53 s (bands at 320 k-points) on 16 vCPUs, summing to 2.2 min.", "BoltzTraP2, band interpolation and Boltzmann transport (11 atoms, 5 bands, 617 irreducible k-points): 37 s on 4 vCPUs (AMD EPYC).", "Together these used 38 vCPU-minutes."]}}